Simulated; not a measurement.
{"formula": "Sc6FeCo5", "space_group": "Immm", "property": "orbital make-up of the electronic states", "method": {"name": "r²SCAN, with Löwdin's projections of the states", "program": "our DFT code", "known_error": "In our tests on 61 crystals, our DFT code and VASP agreed within 0.05 eV on a centre and 1 point on a share nine times in ten, but another choice of orbitals often changes a share by 10 to 60% of itself, and typically moves a centre by 0.1 eV, or by 0.3 for an early metal's d and 0.7 for a metal's p."}, "notes": ["Our DFT code projects the states on free atoms' orbitals, made orthogonal by Löwdin's method, and our own script averages over energy, so counts and shares are approximate.", "A shell's centre is the mean energy of the middle 80% of its filled states, over all its element's atoms, and its marks are the means around their 10% and 90% points. Its count includes its share of the bonds, so a formally empty shell has one too.", "Energies are from the Fermi level, and states are counted down to −12 eV, or −17 for Sc 3d. A shell may have gaps between its marks, so its centre is a mean and needn't be a level. Weight in a distant band can pull a mark far out, and the centre too.", "Densities of states are of both spins, and are converged to about 5%, except beside narrow peaks and in dips. Those at the Fermi level are averaged over about 0.1 eV, so beside a steep edge they take in its tail.", "The rest of the states lies in shells that aren't named, such as most elements' outer s, or in no orbital, as between the atoms. Most metals' empty p shells aren't projected on, so their neighbours' counts and shares take in part of that weight.", "The d shell of Sc is wide enough to take in part of the neighbours' states, so its weight in the filled states and at the Fermi level can be too high.", "The remaining notes are on the crystal's structure and ground state.", "r²SCAN puts the magnetic metals Cr, Fe and Co too low in energy beside many of their compounds, so one that has been made can seem unstable, most of all where that element is among its competing phases.", "r²SCAN can give a metal moments that are too large, or that the real one lacks, and can choose the wrong order."], "caution": "The crystal's structure or ground state is in some doubt; see the notes after the results.", "structure": {"cell": {"a": 4.418, "b": 6.415, "c": 13.259}, "sites": [["Sc", "4g", 0, 0.256, 0], ["Sc", "8l", 0, 0.2469, 0.3325], ["Fe", "2b", 0, 0.5, 0.5], ["Co", "2c", 0.5, 0.5, 0], ["Co", "4i", 0, 0, 0.1643], ["Co", "4j", 0.5, 0, 0.3325]], "relaxed_in": "r²SCAN", "starting_structure": "a calculated one from the Alexandria database"}, "values": {"filled_shells": {"Sc 3d": {"electrons_per_atom": 2.0, "centre_eV": -1.77, "lower_mark_eV": -3.4, "upper_mark_eV": -0.6}, "Fe 3d": {"electrons_per_atom": 6.8, "centre_eV": -1.97, "lower_mark_eV": -3.3, "upper_mark_eV": -0.5}, "Co 3d": {"electrons_per_atom": 7.9, "centre_eV": -1.79, "lower_mark_eV": -2.9, "upper_mark_eV": -0.9}}, "states_at_the_fermi_level_per_eV_per_atom": 0.32, "mean_states_per_eV_per_atom_in_ranges_from_the_fermi_level": {"−1.5 to 0 eV": 1.52, "−0.3 to 0 eV": 0.27, "0 to 0.3 eV": 0.34, "0 to 1.5 eV": 0.64}, "shares_at_the_fermi_level_percent": {"Sc 3d": 39, "Co 3d": 17, "Fe 3d": 8, "the rest": 36}, "states_at_the_fermi_level_per_eV_per_atom_of_its_element": {"Sc 3d": 0.25, "Fe 3d": 0.31, "Co 3d": 0.13}}, "ground_state": {"method": "r²SCAN", "program": "our DFT code", "energy_above_hull_meV_per_atom": 48, "magnetic_order": "antiferromagnetic"}, "notes_on_the_results": {"notes": ["Within 1.5 eV of the Fermi level the density of states, per eV and atom and averaged over about 0.1 eV, is highest (3.04) at −1.25 eV. It stays above half of that from −1.53 to −0.83 eV, which reaches beyond those 1.5 eV. Within 1.5 eV of the Fermi level it is lowest (0.26) at −0.15 eV.", "The remaining notes are on the crystal's structure and ground state.", "In its magnetic order, a distortion strains the crystal by up to 1.2%, which is averaged out in the structure that is given."]}, "run_times": {"this_property": ["Our DFT code, r²SCAN single point with density of states (24 atoms, 180 k-points, 1,152-point k-mesh for the density of states, spin-polarised): 4.0 min on 16 vCPUs (AMD EPYC)."]}}